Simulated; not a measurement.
{"formula": "Nb2S2IBr", "space_group": "Imm2", "property": "spin–orbit splittings at the band edges", "method": {"name": "r²SCAN with spin–orbit coupling", "program": "dft", "known_error": "In our tests on 11 semiconductors with no atom heavier than tellurium, r²SCAN's split-off energies were typically 5% under the measured ones (in Carrier and Wei, arXiv:cond-mat/0403409), while its gaps are usually too narrow, and its spin splittings have had only one test against measurement (Sakano et al., arXiv:1205.3005)."}, "notes": ["The bands, and so the gap, were made self-consistent with spin–orbit coupling, with no atom moved.", "Coordinates of k are in the reciprocal axes of the conventional cell."], "caution": "Some of these results are doubtful; see the notes after them.", "structure": {"cell": {"a": 7.543, "b": 7.368, "c": 10.301}, "sites": [["Nb", "4c", 0.2144, 0, 0], ["Nb", "4d", 0, 0.1851, 0.1909], ["S", "4c", 0.2641, 0, 0.2286], ["S", "4d", 0, 0.234, 0.9589], ["I", "4c", 0.2529, 0, 0.7105], ["Br", "4d", 0, 0.2588, 0.465]], "relaxed_in": "r²SCAN+rVV10", "starting_structure": "a calculated one, made by putting other elements into a structure from the Materials Project or the Crystallography Open Database and relaxing it with the learned potential PET-OMat"}, "values": {"r²SCAN_gap_without_the_coupling_eV": 0.34, "r²SCAN_gap_with_the_coupling_eV": 0.34, "valence_top_at": "zone-boundary point k = (0, 0, 1)", "conduction_bottom_at": "near k = (0, 0.08, 1)", "valence_spin_splitting_meV": 0, "valence_spin_splitting_coefficient_α_eV_Å": "under 0.05", "conduction_spin_splitting_meV": 10, "conduction_spin_splitting_coefficient_α_eV_Å": 0.07}, "ground_state": {"method": "r²SCAN+rVV10", "program": "dft", "energy_above_hull_meV_per_atom": 17, "magnetic_order": "none"}, "notes_on_the_results": {"notes": ["r²SCAN's gap with the coupling, 0.34 eV, is well under HSE06's with spin–orbit coupling, 0.92, which can make the spin splittings many times too large.", "Without the coupling, neither edge is a threefold level that lies clear of the other bands, so no split-off energy is given.", "Spins at the valence edge: the band's two branches lie within 1 meV of each other. Near the zone-boundary point k = (0, 0, 1) they have no splitting that is linear in k, or one with a coefficient under 0.05 eV Å. The fit gives about 0.031, which is too small to be resolved here.", "Spins at the conduction edge: the band's two branches lie 9.8 meV apart. The edge lies 0.071 Å⁻¹ from the zone-boundary point k = (0, 0, 1), where time reversal makes them meet, and 1.6 meV lower than the band there. Near that point they part by 2αk, with a linear coefficient α of 0.07 eV Å along [0 1 0], 0.05 along [1 0 0], and next to nothing at right angles to both. The spins circle round the point at right angles to k, in Rashba's pattern. Their component along any one axis makes up at most 65% of their squared length, with each direction of k weighted by its splitting squared. Rashba's pattern makes up 98% of the spins' squared length, with the same weights.", "The remaining notes are on the crystal's structure and ground state.", "In r²SCAN+rVV10, a gap as narrow as this crystal's is often half the real one, or less."]}, "run_times": {"this_property": ["r²SCAN single point, 2 runs (12 atoms): 9 s (3×3×3 k-mesh) and 20 s (5×5×5 k-mesh) on 4 vCPUs (Intel Xeon).", "r²SCAN single point with band energies (12 atoms, 72 k-points, bands at 92 k-points): 11 s on 16 vCPUs (Intel Xeon).", "r²SCAN single point with band energies (12 atoms, 72 k-points, bands at 4 k-points): 15 s on 4 vCPUs (Intel Xeon).", "r²SCAN+SOC single point with band energies (12 atoms, 72 k-points, with a search for the band edges over many further k-points): 43 s on 16 vCPUs (Intel Xeon).", "Together these used 17 vCPU-minutes."]}}